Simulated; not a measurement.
{"material": "amorphous Ni₆₁Si₃₉", "nominal_atomic_percent": {"Ni": 61.0, "Si": 39.0}, "how_its_cells_were_made": "The learned potential PET-MAD-S 1.6 cooled 6 melts of about 100 atoms (starting temperature 1600 to 1900 K) at 18 to 54 K/ps, with its pressure corrected to DFT's, to 45% of their starting temperature, and then to 300 K in a few ps. VASP, in r²SCAN at one k-point, without spin, then relaxed each glass's atoms and volume at 0 K. So fast a quench leaves more disorder than a real glass has, and the composition may really crystallise or unmix.", "cell": "Number 5 of 6. One cell's values scatter about the glass's.", "atoms_in_the_cell": {"Ni": 61, "Si": 39}, "structure": {"method": "A learned potential's quench, relaxed in r²SCAN by VASP.", "cubic_cell_side_angstrom": 10.423, "positions_angstrom": {"Ni": [[1.61, 1.68, 9.36], [5.1, 6.33, 4.25], [5.27, 6.85, 6.8], [1.53, 1.96, 5.19], [6.39, 7.37, 1.27], [6.73, 0.33, 8.18], [1.14, 4.35, 8.72], [2.29, 4.43, 6.28], [7.15, 4.66, 3.59], [4.61, 5.02, 0.17], [9.87, 2.38, 8.49], [8.72, 4.3, 9.88], [6.52, 9.8, 1.99], [3.54, 3.26, 8.23], [6.6, 3.72, 1.24], [4.43, 8.76, 0.82], [0.99, 8.98, 4.07], [2.57, 10.26, 7.98], [8.92, 8.2, 4.21], [6.45, 8.31, 5.1], [0.5, 9.92, 9.35], [5.52, 2.7, 3.73], [1.61, 7.73, 8.82], [8.45, 2.09, 0.54], [8.8, 4.21, 5.48], [4.8, 4.52, 5.97], [0.41, 9.62, 1.56], [10.17, 2.59, 3.48], [3.93, 6.68, 2.04], [0.37, 0.37, 7.02], [4.59, 9.64, 6.48], [2.08, 1.28, 1.31], [5.47, 7.16, 9.24], [3.86, 1.3, 10.03], [7.38, 5.61, 7.97], [3.22, 1.46, 3.43], [5.18, 10.4, 4.06], [7.9, 1.91, 4.41], [2.19, 5.23, 1.04], [4.71, 9.65, 9.05], [4.22, 2.85, 1.54], [6.28, 1.07, 0.13], [8.12, 9.69, 6.36], [10.31, 7.23, 2.22], [8.36, 5.84, 1.62], [9.77, 0.29, 4.74], [4.15, 1.67, 5.78], [8.59, 9.98, 0.06], [2.13, 8.41, 6.33], [9.45, 8.49, 8.04], [0.86, 6.59, 4.99], [0.46, 3.28, 0.68], [5.9, 2.9, 7.57], [8.0, 7.49, 9.81], [9.12, 6.56, 6.35], [1.89, 7.88, 0.89], [8.92, 0.52, 2.44], [0.29, 4.88, 2.67], [2.7, 5.29, 3.79], [2.93, 9.5, 2.67], [9.91, 6.25, 8.83]], "Si": [[0.64, 4.2, 4.83], [7.61, 2.41, 8.9], [1.0, 0.65, 3.22], [7.25, 7.92, 7.5], [7.11, 7.0, 3.31], [4.5, 1.1, 7.89], [7.56, 10.06, 4.09], [4.94, 4.73, 2.61], [8.96, 0.31, 8.29], [2.58, 9.82, 10.31], [9.22, 5.94, 3.99], [0.03, 5.58, 0.45], [5.07, 5.04, 8.22], [6.92, 1.63, 2.3], [1.57, 2.46, 7.34], [1.95, 3.28, 2.53], [5.31, 3.0, 9.83], [3.28, 6.49, 5.71], [6.85, 5.55, 10.27], [3.37, 6.85, 10.12], [6.95, 5.89, 5.62], [8.81, 3.67, 2.05], [3.67, 8.05, 7.92], [6.5, 9.15, 10.15], [6.69, 3.34, 5.55], [2.69, 3.37, 10.35], [4.97, 8.37, 3.11], [2.05, 7.33, 3.07], [9.72, 2.18, 5.98], [9.41, 4.41, 7.64], [10.37, 1.08, 0.42], [4.49, 0.54, 1.73], [6.33, 0.81, 5.97], [8.51, 8.52, 1.83], [10.18, 8.04, 10.32], [3.43, 3.35, 4.54], [1.13, 6.22, 7.26], [10.3, 8.69, 6.0], [2.89, 10.16, 5.0]]}}, "density": {"method": "The volume that VASP's r²SCAN gave after the learned potential's quench.", "known_error": "Against 31 measured amorphous metals it was 3% high on average, and its root-mean-square error in a change was 9%.", "g_per_cm3": 6.86}, "resistivity": {"method": "Calculated by the Kubo–Greenwood formula, in r²SCAN without spin, by our plane-wave PAW DFT code, at 500 eV on a shifted 3×3×3 mesh. The formula's delta function is broadened to a half-width of 0.1 eV at 1/e of its height. The conductivity is averaged over the axes. The structure is VASP's relaxed one, with no thermal motion, so the temperature enters only by the Fermi function. Spin–orbit coupling, localisation beyond the cell, and a real sample's impurities, voids and surfaces are left out.", "known_error": "It narrowly missed our bar on 93 measured amorphous metals with under 40% of Mn, Fe and Co. It was about 10% low on average, and the root-mean-square error of the logarithm was 26% (32% among films), against 53% for one constant. By a split made afterwards, the 71 that are based on transition metals give 21% against 28%, with 83% of clearly different pairs in the right order, where our bar is 85%. All ten that measure over 300 µΩ cm came out at 0.4 to 0.7 of that. Only one of the 93 held nitrogen, and none was a boride or phosphide of an early transition metal.", "at_300_k_microohm_cm": 203.0, "at_other_broadenings_microohm_cm": {"0.05 eV": 231.0, "0.2 eV": 196.0, "0.4 eV": 180.0}, "notes_on_the_results": {"cautions": ["The ten checked alloys that were calculated at over 200 µΩ cm came out at 0.5 to 1.4 of their measured values, and mostly too low."]}}, "density_of_states": {"method": "Our sums over the same levels, in r²SCAN without spin, by our plane-wave PAW DFT code, each broadened by exp(−x²/s²) with s = 0.15 eV, and counting both spins.", "known_error": "It wasn't checked against measurements. A measured Sommerfeld coefficient is larger than the bare one, by the electrons' coupling to vibrations and spins.", "at_the_fermi_level_per_ev_and_atom": 0.32}, "run_times": ["r²SCAN ground state and Kubo–Greenwood sums in our DFT code (100 atoms): 158 s on 16 vCPUs (AMD EPYC)."]}